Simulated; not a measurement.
{"formula": "Ba3Ga2N4", "space_group": "Pnna", "property": "surface energy and band edges", "of": {"face": "(1 1 1)", "termination": "Ga, with Ba at 0.10 Å beneath it as cut"}, "method": {"name": "r²SCAN on a slab, with HSE06 for the band edges that are marked so", "program": "dft", "known_error": "In our tests on ten faces, ionisation energies were on average 0.4 eV off in HSE06 and 0.8 in r²SCAN, and up to 1.1 and 1.7 too low (MgO), and seven faces' affinities 0.3 and 0.4 eV off on average, and up to 0.9 and 1.2; the surface energy is untested."}, "notes": ["The band edges are the crystal's own, and leave out the face's states in the gap.", "The cut parts a slightly buckled plane of atoms, and a face that ends in the whole plane can have very different values.", "The cut breaks 17.3 Ba–N (2.62 to 3.37 Å) and 2.9 Ga–N (2.00 to 2.04 Å) bonds per nm², for the two new faces together.", "The slab is bare and stoichiometric. A learned potential (PET-OMat) chose its cut and starting positions, from which r²SCAN relaxed it, with its middle held. A reconstruction may have been missed.", "The remaining notes are on the crystal's structure and ground state.", "The gap in r²SCAN is typically 20 to 30% too narrow, by our tests."], "caution": "Some of these results are doubtful; see the notes after them.", "values": {"surface_energy_J_per_m2": 0.68, "ionisation_energy_eV": 2.02, "electron_affinity_eV": -0.01, "ionisation_energy_hse06_eV": 2.33, "electron_affinity_hse06_eV": -0.29, "gap_at_face_eV": 0.92, "empty_surface_states_below_conduction_bottom_eV": 1.11, "tensile_surface_stress_averaged_over_directions_N_per_m": 0.8, "outer_atoms_move_out_from_slab_middle_A": {"Ga": -0.45}}, "structure": {"cell": {"a": 6.209, "b": 10.491, "c": 10.063}, "sites": [["Ba", "4c", 0.25, 0, 0.094], ["Ba", "8e", 0.1103, 0.1557, 0.413], ["Ga", "4c", 0.25, 0, 0.7701], ["Ga", "4d", 0.6638, 0.25, 0.25], ["N", "8e", 0.0217, 0.0963, 0.6716], ["N", "8e", 0.1406, 0.647, 0.6282]], "relaxed_in": "r²SCAN", "starting_structure": "a measured one from the Crystallography Open Database", "slab": {"atoms": 180, "thickness_A": 23.6, "surface_cell": {"a": 11.82, "b": 12.19, "gamma": 74.5}}}, "ground_state": {"method": "r²SCAN", "program": "dft", "energy_above_hull_meV_per_atom": 0, "magnetic_order": "none"}, "notes_on_the_results": {"notes": ["Relaxing moves Ba atoms by up to 2.8 Å, so the values are of a face that has rearranged, and may no longer end as it was cut.", "The lowest of the face's empty states lies only 1.10 eV under the vacuum level, and so may reach well outside the face.", "Another cut of this face gives 0.71 J/m²."]}, "run_times": {"this_property": ["The learned potential PET-OMat, first guess at the structure, which DFT may not use (36 atoms): 10 s on 4 vCPUs (AMD EPYC).", "The learned potential PET-OMat, screening and relaxations of candidate slabs, 5 runs: from 59 s (at most 128 atoms, 1 face) to 6.8 min (at most 128 atoms, 12 faces) on 16 vCPUs, summing to 16 min.", "r²SCAN relaxation in a fixed cell (108 atoms, 4 k-points, cell with vacuum, 6 steps): 6 s on one H100 GPU.", "r²SCAN relaxation in a fixed cell (108 atoms, 4 k-points, cell with vacuum, 7 steps): 96 s on 16 vCPUs (AMD EPYC).", "r²SCAN single point (108 atoms, 9 k-points, cell with vacuum): 5 s on one H100 GPU.", "r²SCAN single point, 4 runs: from 21 s (36 atoms, 24 k-points) to 2.3 min (108 atoms, 4 k-points, cell with vacuum) on 4 vCPUs (Intel Xeon), summing to 4.7 min.", "r²SCAN relaxation in a fixed cell, 4 runs (cell with vacuum): from 35 s (72 atoms, 6 k-points, 6 steps) to 6.6 min (180 atoms, 4 k-points, 8 steps) on 16 vCPUs, summing to 13 min.", "r²SCAN single point, 15 runs: from 24 s (72 atoms, 4 k-points, cell with vacuum) to 13 min (108 atoms, 36 k-points, cell with vacuum) on 16 vCPUs (Intel Xeon), summing to 49 min.", "r²SCAN single point, 2 runs (36 atoms): 36 s (24 k-points) and 36 s (32 k-points) on 4 vCPUs (Intel Xeon).", "r²SCAN single point with band energies, 3 runs (cell with vacuum): from 3.7 min (108 atoms, 8 k-points, bands at 17 k-points) to 10 min (180 atoms, 9 k-points, bands at 14 k-points) on 16 vCPUs (Intel Xeon), summing to 23 min.", "r²SCAN single point with band energies, 2 runs (36 atoms, bands at 1 k-point): 29 s (12 k-points) and 31 s (16 k-points) on 4 vCPUs (Intel Xeon).", "HSE06 single point with band energies (36 atoms, 16 k-points, bands at 1 k-point): 49 s on 32 vCPUs (AMD EPYC).", "HSE06 single point, 3 runs (cell with vacuum): from 3.6 min (72 atoms, 4 k-points) to 9.0 min (108 atoms, 4 k-points) on 16 vCPUs (Intel Xeon), summing to 19 min.", "Together these used 33 vCPU-hours and 11 s of an H100.", "These runs were for 6 cuts of its faces together."]}}